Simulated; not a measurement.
{"title": "CF₃I breaking its C–I bond, on bare wurtzite ZnO(10-10)", "sort": "an etchant's dissociation", "process": "chemical etching, by neutral molecules or atoms in a vacuum, with no ions, light or solvent", "equation": "the surface + CF₃I(g) → CF₃ (on 1 O) + I (on 2 Zn)", "notation": "A star marks an atom that is bound to the rest of the solid, a dot a dangling bond, and (g) one molecule or atom in the gas.", "surface": "bare wurtzite ZnO(10-10).", "molecules": ["CF₃I, trifluoroiodomethane"], "series": [{"series": "A molecule breaks one of its bonds on a bare surface (the surface: bare wurtzite ZnO(10-10))", "what_changes": "the etchant", "here": "CF₃I"}, {"series": "A molecule breaks one of its bonds on a bare surface (the etchant: CF₃I)", "what_changes": "the surface and its site", "here": "bare wurtzite ZnO(10-10)"}], "method": {"slab": "The slab was cut from the bulk crystal, with 4 bilayers, of which the lowest 2 are held. Its back is bare and relaxed. For this record DFT relaxed all but the 64 held atoms of the slab's 128 (Zn₆₄O₆₄), in a periodic cell of 12.90 by 10.39 Å at 90° (1.34 nm²) that is 27.5 Å high. The cell's sides and the held atoms' places were set beforehand, with our DFT code, another plane-wave PAW code.", "dft": "Plane-wave PAW DFT in VASP 6.6.1, with a cutoff of 500 eV, the Γ point alone, Gaussian smearing of 0.01 eV and a dipole correction. Each gas is one molecule in a box, at the same cutoff. The PAW datasets are VASP's C_GW_new, F_GW_new, I, O_GW_new and Zn_GW, whose projectors are applied in real space on slabs. Structures were converged on r²SCAN+rVV10's own forces, to 0.03 eV/Å unless a doubt says otherwise, by our optimiser, in which a learned potential only chooses the next point. Each energy is then a single point from a fresh start, with its total moment held at a whole number. Where a closed shell on a slab had orbitals that polarise easily, or a narrow gap, a start with opposed moments was tried too, and a triplet if that won, if the gap was narrow or, in r²SCAN+rVV10, if one atom had filled and empty levels close together. A molecule with a small gap was tried at other total moments. Other methods began from r²SCAN+rVV10's moments, and on a slab kept an open shell's total. The lowest state is given, and that search can miss a lower one. The values in HSE06-D3(BJ), rev-vdW-DF2 and RPBE are such single points on r²SCAN+rVV10's structures, and not those methods' own minima or saddles. RPBE has no dispersion term, so can put a state that dispersion binds, as it does a large adsorbed molecule, far too high. Short launches in RPBE start each run, seed its spins, and print the charges of r²SCAN+rVV10's orbitals, which they then hold still. Their energies and forces, of which VASP can warn, aren't used. HSE06's exact exchange is on VASP's coarser grid (PRECFOCK = Fast), which by an estimate puts about 1% of such cases off by 0.02 to 0.05 eV, or over 10% of a small value.", "search": "Paths were searched with the potential PET-MAD (PET-MAD-S 1.6, learned from r²SCAN without spin), with D3(BJ) added. From 3 choices of reacting atoms it relaxed 108 poses with the bonds half made, tried to climb from 2 of them to saddles, and drove the bonds from 10 other starts, and found 12 paths, repeats included. 5 of the lowest paths were then tried in DFT. The record gives one that runs downhill from the gas if there is one, and otherwise the lowest, preferring those without side reactions. Each saddle has a negative curvature in DFT, and was followed down on both sides. A lower path, or another reaction altogether, may exist. Any barrier between the gas and the path's start wasn't searched for in DFT. Beside those counts, a second search from 20 new starts, with another learned potential, offered DFT two further paths. The path that is given came from it. The lowest product was sought from poses of the whole gas, and then by 201 relaxations in another learned potential, with the fragments set down at random sites or as in like cases' products. DFT relaxed 4 of the forms that those searches gave. The times that are listed leave out those searches' runs on the potentials.", "zero_point_terms": "They are harmonic, from the vibrations of 13 atoms at and around the reacting bonds, with all the others held. DFT's are from central differences of 0.03 Å, which soften the turning of an X–H, so that a free H₂'s or HF's reads up to about 200i cm⁻¹. "}, "known_errors": ["This sort of step hasn't been checked against measurements. Where 17 saddles from the same search were set against experiments, mostly for small molecules on silicon and metals, r²SCAN+rVV10's energy from the gas was off by 0.38 eV on average (70% of their mean size), and too low in 16. These checks, and any counts of repeated searches, are from calculations in our DFT code, another code. The quickest 26 of 28 steps that were searched afresh in both codes had the same sort of outcome, though in one a search found only a part of the path. Their r²SCAN+rVV10 barriers and other energies differed by a mean 0.018 eV (under 2%), and by at most 0.05 eV but for two reaction energies (0.13 and 0.28 eV), whose searches probably found different products. The other 2 weren't compared.", "In a random 44 steps with a whole barrier, a harder search from another seed moved that by a mean 0.04 eV (3%), and lowered no highest saddle by over 0.05 eV, but in two it found only a barrier 0.3 or 0.5 eV (5 or 48%) higher. Of eight with a partial or stray path, it lowered one by 1.05 eV (75% of those barriers' mean). Of 11 with no barrier, it gave a saddle in one. ", "Energies are electronic ones, extrapolated to no smearing, with no zero-point, thermal or entropy terms and no spin–orbit coupling. They hold for this slab and coverage, and the slab's size wasn't varied for this case.", "The usual search tries only some starts, at nearby pairs of sites, so for a dissociation it can miss a much easier route, such as an attack from another side or by a farther atom."], "reacting_bonds": {"mechanism_searched": "One C–I bond parts. The halves were drawn towards open atoms of the surface, but are free to end anywhere, or to part further.", "site_and_mechanism": "with I drawn to Zn and C to O", "bonds_to_break": ["I133–C129"], "pairs_that_the_search_drew_together": ["Zn113–I133", "O123–C129"]}, "outcome": "One saddle was found on the path. The lowest product found with no other bond of the gas parted is CF₃ (on 1 O and 1 Zn) + I (on 2 Zn).", "values": [{"quantity": "barrier", "definition": "The energy of the saddle less that of the path's start.", "eV": {"r²SCAN+rVV10": 1.55, "HSE06-D3(BJ)": 1.94, "rev-vdW-DF2": 1.55, "RPBE": 1.81}, "agreement": "The slab's 3 methods with dispersion span 0.39 eV, or 25% of r²SCAN+rVV10's value.", "zero_point_term_to_add_eV": {"r²SCAN+rVV10": -0.03}}, {"quantity": "saddle's energy from the gas", "definition": "The energy of the saddle less that of the reactants apart. It's negative where the saddle lies below the gas's level.", "eV": {"r²SCAN+rVV10": 0.63, "HSE06-D3(BJ)": 0.98, "rev-vdW-DF2": 0.71, "RPBE": 1.57}, "agreement": "The slab's 3 methods with dispersion agree on the sign, and span 0.35 eV, or 56% of r²SCAN+rVV10's value. RPBE, without dispersion, has the same sign as r²SCAN+rVV10.", "zero_point_term_to_add_eV": {"r²SCAN+rVV10": -0.01}}, {"quantity": "reverse barrier", "definition": "The energy of the saddle less that of the path's end.", "eV": {"r²SCAN+rVV10": 3.72, "HSE06-D3(BJ)": 4.13, "rev-vdW-DF2": 3.39, "RPBE": 3.39}, "agreement": "The slab's 3 methods with dispersion span 0.74 eV, or 20% of r²SCAN+rVV10's value.", "zero_point_term_to_add_eV": {"r²SCAN+rVV10": -0.05}}, {"quantity": "adsorption energy", "definition": "The energy of the path's start less that of the reactants apart. It's negative where the gas binds, before it reacts. Only places near the reacting sites were searched.", "eV": {"r²SCAN+rVV10": -0.92, "HSE06-D3(BJ)": -0.96, "rev-vdW-DF2": -0.84, "RPBE": -0.24}, "agreement": "The slab's 3 methods with dispersion agree on the sign, and span 0.12 eV, or 13% of r²SCAN+rVV10's value. RPBE, without dispersion, has the same sign as r²SCAN+rVV10.", "zero_point_term_to_add_eV": {"r²SCAN+rVV10": 0.01}}, {"quantity": "reaction energy", "definition": "The energy of the path's end less that of the reactants apart. It's negative where the step releases energy. The product is the minimum in which this path ends, and may not be the lowest.", "eV": {"r²SCAN+rVV10": -3.09, "HSE06-D3(BJ)": -3.15, "rev-vdW-DF2": -2.68, "RPBE": -1.82}, "agreement": "The slab's 3 methods with dispersion agree on the sign, and span 0.47 eV, or 15% of r²SCAN+rVV10's value. RPBE, without dispersion, has the same sign as r²SCAN+rVV10.", "zero_point_term_to_add_eV": {"r²SCAN+rVV10": 0.04}}, {"quantity": "reaction energy to the lowest product found", "definition": "The energy of the same bond's splitting, to the lowest product of a separate search over sites and conformers, which a learned potential proposed and DFT relaxed. No path to that product was calculated. This case's series take this value. In it C129 is bonded to O121, F131, F130 and F132; I133 is bonded to Zn113 and Zn115. The lowest product also has Zn113–O122 formed, and Zn113–O121 parted, which its energy includes.", "eV": {"r²SCAN+rVV10": -3.14, "HSE06-D3(BJ)": -3.22, "rev-vdW-DF2": -2.7, "RPBE": -1.94}, "agreement": "The slab's 3 methods with dispersion agree on the sign, and span 0.52 eV, or 17% of r²SCAN+rVV10's value. RPBE, without dispersion, has the same sign as r²SCAN+rVV10."}], "rate_constants": {"about": "log₁₀ of rates in s⁻¹ over one saddle at one site, by harmonic transition-state theory. Each takes its method's energies, and r²SCAN+rVV10's quantum vibrations of the atoms that the zero-point terms cover, with those under 50 cm⁻¹ raised to that. The spread is that of the methods with dispersion. It isn't the whole error, since tunnelling, other paths, anharmonic motion and the other atoms' entropy are left out. None is given where a barrier is too low for the theory, or from a molecule that the method binds by under 3kT. They haven't been checked against measurements, and aren't rates of growth or etching.", "tables": [{"of": "From the gas over the saddle. It's for a free site and an ideal gas at 1 Torr, and holds while adsorbed molecules mostly desorb again. None is given where they would mostly fill the site.", "rates": [{"celsius": 250, "log10_per_second": {"r²SCAN+rVV10": -5.3, "HSE06-D3(BJ)": -8.7, "rev-vdW-DF2": -6.1, "RPBE": -14.4}, "spread_in_decades": 3.4}, {"celsius": 600, "log10_per_second": {"r²SCAN+rVV10": -2.5, "HSE06-D3(BJ)": -4.5, "rev-vdW-DF2": -3.0, "RPBE": -7.9}, "spread_in_decades": 2.0}]}, {"of": "From the path's start over the saddle. The molecule can desorb instead, so this doesn't rank gases by how readily they react.", "rates": [{"celsius": 25, "log10_per_second": {"r²SCAN+rVV10": -13.4, "HSE06-D3(BJ)": -20.0, "rev-vdW-DF2": -13.5, "RPBE": -17.8}, "spread_in_decades": 6.6}, {"celsius": 250, "log10_per_second": {"r²SCAN+rVV10": -2.2, "HSE06-D3(BJ)": -6.0, "rev-vdW-DF2": -2.3, "RPBE": -4.8}, "spread_in_decades": 3.8}, {"celsius": 600, "log10_per_second": {"r²SCAN+rVV10": 3.7, "HSE06-D3(BJ)": 1.4, "rev-vdW-DF2": 3.7, "RPBE": 2.2}, "spread_in_decades": 2.3}]}, {"of": "Backwards from the path's end over the saddle.", "rates": [{"celsius": 25, "log10_per_second": {"r²SCAN+rVV10": -49.4, "HSE06-D3(BJ)": -56.3, "rev-vdW-DF2": -43.8, "RPBE": -43.8}, "spread_in_decades": 12.5}, {"celsius": 250, "log10_per_second": {"r²SCAN+rVV10": -22.6, "HSE06-D3(BJ)": -26.5, "rev-vdW-DF2": -19.4, "RPBE": -19.4}, "spread_in_decades": 7.1}, {"celsius": 600, "log10_per_second": {"r²SCAN+rVV10": -8.3, "HSE06-D3(BJ)": -10.7, "rev-vdW-DF2": -6.4, "RPBE": -6.4}, "spread_in_decades": 4.3}]}]}, "states": {"about": "All of these are r²SCAN+rVV10's, unless a key names another method. An atom's number is its place in the cell, and a bonded neighbour is any atom within about 1.3 times the sum of the covalent radii, which at a saddle can be a mere contact. Energies count from the surface before the step, with any arriving gas far away. An imaginary wavenumber is from DFT's curvature along a direction that the optimiser's model gave, so its size is roughly a lower limit. A slab's gap and edges are those of the whole thin slab at its k-points, surface states and underside included, so they aren't the material's own. Where a molecule has no bound empty level, its LUMO is a state of its box. The dipole is the whole cell's, and is positive where its positive end is on top. Bader's charges are from VASP's smooth valence density, in basins that critic2 found, and in tests lay up to 0.23 e from those of our DFT code (about 6% of Si's, and 10% of H's). ", "in_order": [{"state": "the surface before the step", "is": "a minimum", "bonded_neighbours_Å": {"Zn113": "O121 1.84, O107 1.91, O105 1.91", "O123": "Zn115 1.84, Zn99 1.91, Zn101 1.91"}, "bader_charges_e": {"Zn113": 1.22, "O123": -1.22}, "gap_eV": {"r²SCAN+rVV10": 1.23, "HSE06-D3(BJ)": 2.51}, "band_edges_from_the_vacuum_eV": {"r²SCAN+rVV10": {"highest_filled": -5.91, "lowest_empty": -4.68}, "HSE06-D3(BJ)": {"highest_filled": -6.72, "lowest_empty": -4.22}}, "dipole_e_Å": -0.02}, {"state": "the arriving gas", "is": "a molecule of CIF₃", "lengths_Å": {"I133–C129": 2.16}, "bonded_neighbours_Å": {"C129": "F131 1.33, F132 1.33, F130 1.33, I133 2.16", "I133": "C129 2.16"}, "bader_charges_e": {"C129": 1.85, "I133": 0.13}, "homo_lumo_gap_eV": {"r²SCAN+rVV10": 4.69, "HSE06-D3(BJ)": 5.58}}, {"state": "the path's start", "is": "a minimum", "energy_eV": -0.92, "lengths_Å": {"I133–C129": 2.2, "Zn113–I133": 4.32, "O123–C129": 3.94}, "bonded_neighbours_Å": {"Zn113": "O121 1.85, O107 1.91, O105 1.92", "O123": "Zn115 1.86, Zn101 1.90, Zn99 1.90", "C129": "F132 1.33, F130 1.33, F131 1.33, I133 2.20", "I133": "C129 2.20, Zn115 2.74"}, "bader_charges_e": {"Zn113": 1.21, "O123": -1.22, "C129": 1.8, "I133": 0.24, "sum over the atoms from the gas": 0.07}, "gap_eV": {"r²SCAN+rVV10": 1.25, "HSE06-D3(BJ)": 2.53}, "dipole_e_Å": 0.05, "other_bonds_since_the_reactants": "Zn115–I133 formed"}, {"state": "the saddle", "is": "a saddle", "energy_eV": 0.63, "lengths_Å": {"I133–C129": 2.81, "Zn113–I133": 3.92, "O123–C129": 2.16}, "imaginary_wavenumber_per_cm": 206, "bonded_neighbours_Å": {"Zn113": "O121 1.85, O107 1.91, O105 1.92", "O123": "Zn101 1.95, Zn99 1.95, Zn115 1.96", "C129": "F132 1.31, F131 1.33, F130 1.34", "I133": "Zn115 2.54"}, "bader_charges_e": {"Zn113": 1.22, "O123": -1.09, "C129": 2.07, "I133": -0.21, "sum over the atoms from the gas": -0.12}, "gap_eV": {"r²SCAN+rVV10": 0.78, "HSE06-D3(BJ)": 1.88}, "dipole_e_Å": -0.02, "other_bonds_since_the_reactants": "Zn115–I133 formed"}, {"state": "the path's end", "is": "a minimum", "energy_eV": -3.09, "lengths_Å": {"I133–C129": 3.75, "Zn113–I133": 5.52, "O123–C129": 1.32}, "bonded_neighbours_Å": {"Zn113": "O121 1.86, O105 1.91, O107 1.92", "O123": "C129 1.32, Zn99 2.13, Zn101 2.15", "C129": "O123 1.32, F132 1.33, F131 1.34, F130 1.40", "I133": "Zn115 2.59, Zn117 2.73"}, "bader_charges_e": {"Zn113": 1.23, "O123": -1.27, "C129": 2.49, "I133": -0.38, "sum over the atoms from the gas": 0.1}, "gap_eV": {"r²SCAN+rVV10": 1.28, "HSE06-D3(BJ)": 2.56}, "dipole_e_Å": -0.19, "other_bonds_since_the_reactants": "Zn115–I133 and Zn117–I133 formed, and Zn115–O123 parted"}]}, "structures": {"about": "Positions in Å of the reacting groups and the atoms that hold them, with the vacuum along +z. The minima and saddles are r²SCAN+rVV10's. The slab is periodic in its plane, so two bonded atoms may be printed a cell apart.", "the path's start": "Zn99 3.26 5.15 14.51; Zn101 6.45 5.15 14.51; O105 0.02 1.94 14.37; O107 3.25 1.95 14.34; Zn113 1.64 2.76 14.98; Zn115 4.85 2.68 15.23; Zn117 8.06 2.77 14.98; O121 1.63 4.57 15.34; O123 4.85 4.54 15.34; C129 4.66 2.77 18.85; F130 3.62 3.54 18.56; F131 4.52 2.32 20.10; F132 5.77 3.51 18.79; I133 4.77 1.08 17.45", "the saddle": "Zn99 3.24 5.15 14.47; Zn101 6.46 5.15 14.49; O105 0.03 1.95 14.38; O107 3.26 1.97 14.33; Zn113 1.66 2.75 15.03; Zn115 4.84 2.59 15.29; Zn117 8.07 2.74 15.00; O121 1.65 4.57 15.34; O123 4.85 4.54 15.40; C129 4.84 5.26 17.43; F130 4.19 6.30 16.90; F131 4.46 5.28 18.71; F132 6.13 5.40 17.38; I133 4.42 2.50 17.79", "the path's end": "Zn99 3.13 5.21 14.39; Zn101 6.60 5.13 14.39; O105 0.02 1.95 14.39; O107 3.32 2.02 14.50; Zn113 1.63 2.74 15.05; Zn115 4.96 2.31 15.48; Zn117 7.98 2.61 15.38; O121 1.64 4.57 15.36; O123 4.84 4.63 15.51; C129 4.81 5.13 16.73; F130 4.31 6.44 16.74; F131 4.01 4.45 17.56; F132 6.02 5.23 17.30; I133 6.48 1.87 17.53"}, "run_times": ["search for the step's paths with the learned potential PET-MAD and D3(BJ) (133 atoms): 2,315 s on 16 vCPUs (AMD EPYC).", "starts for a second search with the learned potential PET-MAD and D3(BJ) (133 atoms): 511 s on 8 vCPUs (AMD EPYC).", "searches for saddles and their ends with a learned potential, and not DFT (133 atoms): 28 s on one shared H100.", "single points on a second search's paths with the learned potential PET-MAD and D3(BJ) (133 atoms): 43 s on 4 vCPUs (Intel Xeon).", "r²SCAN+rVV10 relaxation in VASP, with the learned potential PET-MAD choosing the steps, 8 runs (128 to 133 atoms): 903 to 3,506 s each on 32 vCPUs (AMD EPYC).", "r²SCAN+rVV10 single point in VASP, after a rough start in RPBE, 11 runs (128 to 133 atoms): 581 to 3,237 s each on 32 vCPUs (AMD EPYC, Intel Xeon).", "r²SCAN+rVV10 relaxation of a molecule in VASP, with the learned potential PET-MAD choosing the steps (5 atoms): 181 s on 8 vCPUs (AMD EPYC).", "r²SCAN+rVV10 single point of a molecule in VASP, after a rough start in RPBE (5 atoms): 87 s on 8 vCPUs (Intel Xeon).", "r²SCAN+rVV10 search for saddles and their ends in VASP, with the learned potential PET-MAD choosing the steps (133 atoms): 27,961 s on 32 vCPUs (AMD EPYC).", "rev-vdW-DF2 single point in VASP, after a rough start in RPBE, 5 runs (128 to 133 atoms): 939 to 2,406 s each on 16 vCPUs (AMD EPYC, Intel Xeon).", "RPBE single point in VASP, after a rough start in RPBE, 5 runs (128 to 133 atoms): 574 to 1,823 s each on 16 vCPUs (AMD EPYC, Intel Xeon).", "HSE06-D3(BJ) single point in VASP, after a rough start in RPBE, 5 runs (128 to 133 atoms): 1,661 to 6,095 s each on 32 vCPUs (AMD EPYC, Intel Xeon).", "rev-vdW-DF2 single point of a molecule in VASP, after a rough start in RPBE (5 atoms): 42 s on 8 vCPUs (AMD EPYC).", "RPBE single point of a molecule in VASP, after a rough start in RPBE (5 atoms): 22 s on 8 vCPUs (AMD EPYC).", "HSE06-D3(BJ) single point of a molecule in VASP, after a rough start in RPBE (5 atoms): 36 s on 8 vCPUs (AMD EPYC).", "r²SCAN+rVV10 force constants by finite differences in VASP, 4 runs (128 to 133 atoms): 11,239 to 26,980 s each on 32 vCPUs (AMD EPYC, Intel Xeon).", "r²SCAN+rVV10 force constants by finite differences in VASP (5 atoms): 777 s on 8 vCPUs (AMD EPYC)."]}